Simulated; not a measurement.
{"material": "amorphous SiO₂/largely crystalline HfO₂ with an oxide layer of 75% Mo and 25% Pa", "family": "dipole layers between amorphous silica and largely crystalline hafnia", "design": {"dopant": "Pa", "codopant": "Mo", "share": 75}, "added_cations_1e14_per_cm2": {"Mo": 5.44, "Pa": 1.81}, "method": "Learned potentials made this structure. NEP89 quenched the two films, and PET-MAD relaxed them, and then, with every mass set to 25 u, melted the middle of the stack at 5000 K, held it at 3200 K for 4.5 ps, cooled it to 1400 K in 9 ps and then to 100 K, and relaxed it. r²SCAN at 500 eV (PAW, Γ point, dipole correction) then relaxed it for up to 12 steps, towards 0.12 eV/Å. Atoms tagged 0 stayed where the potentials put them, and those tagged 2 moved as one body. The undoped stacks' and crystalline oxides' values were calculated beforehand in the DFT code, with the same PAW files. A threshold shift is the vacuum step of a blank, which is the same stack with a layer of HfO₂, less this stack's.", "check_against_measurements": "This method missed its check: for six elements, differences between mean shifts were 0.32 V off, where 0.25 was allowed and predicting no change gives 0.44. That supports a large change's direction, and not its size. The other quantities are unchecked. No measured shift was compared for Mo. No measured shift was compared for Pa.", "limits": "There is no silicon channel, gate metal or fixed charge, and the layer was put at the interface by hand. The potentials have no explicit long-range electrostatics. PET-MAD's energies favour large dipoles more than r²SCAN's do, so it probably exaggerates differences between layers. The slab's free faces can set its gap. The melt's height is fixed by an assumed volume for each oxide, which the added thickness mostly repeats.", "note": "This is one small glass. Its step scatters from glass to glass by 0.6 to 1.2 V, depending on the layer, so only the mean of many is a prediction. A state's shares are as the DFT code divides it among the atoms, and another division would give other shares.", "zero_of_the_shifts": "The blank only adds HfO₂ to HfO₂, which should shift nothing, yet its vacuum step lies 0.26 ± 0.05 V from that of the stack with no layer, for an unknown cause. So the zero of these shifts is unsure by about that much, and those from the blank were mostly more negative than the measured ones. This layer's mean shift is negative from the blank and positive from the stack with no layer, so the calculation doesn't show which way it moves a threshold.", "threshold_shift_of_all_cells_V": {"mean": -0.238, "standard_error": 0.08, "cells": 124, "mean_from_the_stack_with_no_layer": 0.026}, "r2SCAN": {"vacuum_step_hafnia_less_silica_eV": -1.437, "slab_gap_eV": 1.791, "highest_filled_state_shares": {"O": 0.96, "Si": 0.0, "Hf": 0.03, "Mo": 0.0, "Pa": 0.0}, "lowest_empty_state_shares": {"O": 0.36, "Si": 0.0, "Hf": 0.03, "Mo": 0.59, "Pa": 0.02}, "threshold_shift_V": 0.055, "largest_force_left_eV_per_angstrom": 0.076, "dopants": {"Mo": {"effective_coordination_number": 4.03, "oxygen_bond_angstrom": 1.785, "share_of_its_oxygens_on_Si": 0.04, "share_of_its_oxygens_on_Hf": 0.71}, "Pa": {"effective_coordination_number": 4.58, "oxygen_bond_angstrom": 2.129, "share_of_its_oxygens_on_Si": 0.09, "share_of_its_oxygens_on_Hf": 0.82}}, "Si_O_Si_bridges": 46, "oxygens_on_one_Si": 4, "O_O_bonds": 0}, "structure_from_the_learned_potentials": {"cell_angstrom": [10.5, 10.5, 31.0], "elements": "O O O O O O O O Si O Si O O O Si O Si O O Si O Si O O Si Si Si O O O Si O O O Si O Si O O O Si O O O O O O O O Si Si Si Si O Si O O O O Si O O Si O Si O Si O O O Si Si Hf O O Hf Hf O O O O Hf O O O O O Hf O Hf O O O O Hf O O Hf O Hf O Hf O O O O O O Hf O O O O Hf Hf Hf O Hf O O Hf O O O Hf O Hf O O O Hf Hf O O Hf O Hf O O O Hf O Hf O O O O O O O O Mo Mo O O Mo Mo O O O Mo Pa O O O O O O O O O O Mo Pa O", "tags": "0010101011011011001010000001111001010101011010001010001011110011101010112121222212122121111211212112121222112222121121221121221221221121111212111111111111111111111111111111111", "positions_angstrom": [[5.346, 7.885, 5.728], [6.791, 5.822, 6.128], [8.504, 9.473, 10.118], [0.037, 2.566, 6.944], [5.928, 5.971, 12.137], [3.437, 4.273, 8.362], [3.63, 9.566, 15.412], [1.665, 0.792, 5.975], [3.536, 8.942, 11.491], [6.838, 1.029, 10.486], [1.586, 2.216, 6.738], [7.42, 5.141, 10.249], [9.854, 9.025, 12.391], [2.336, 8.826, 7.474], [8.141, 0.509, 9.687], [1.686, 3.508, 10.137], [7.77, 0.373, 6.576], [4.191, 5.452, 6.104], [8.159, 1.792, 12.648], [1.474, 7.513, 7.95], [5.422, 1.483, 12.503], [8.383, 5.905, 6.398], [7.542, 0.557, 8.172], [5.347, 9.317, 7.924], [9.937, 8.491, 6.188], [5.214, 8.133, 9.039], [2.143, 9.734, 6.113], [9.962, 3.558, 11.72], [4.102, 1.554, 17.815], [3.98, 8.618, 9.956], [9.611, 1.994, 11.911], [5.153, 6.782, 8.123], [8.458, 3.424, 8.263], [2.913, 2.286, 12.723], [2.932, 2.97, 9.177], [3.454, 0.016, 11.642], [5.375, 6.476, 6.526], [8.17, 7.308, 11.707], [8.534, 5.994, 8.023], [2.064, 8.241, 11.721], [9.028, 3.075, 6.765], [7.278, 9.845, 12.42], [10.047, 4.933, 9.612], [8.937, 9.77, 6.277], [0.996, 5.696, 11.586], [9.098, 7.178, 5.651], [3.725, 9.862, 5.672], [1.899, 6.135, 7.171], [9.416, 1.337, 10.389], [8.52, 4.809, 9.133], [8.397, 8.915, 11.643], [2.922, 4.879, 6.932], [5.168, 9.394, 6.295], [10.449, 7.977, 7.642], [4.444, 6.502, 12.475], [0.84, 8.941, 5.409], [6.365, 7.691, 10.075], [8.62, 3.559, 17.135], [0.351, 1.525, 12.879], [1.59, 2.288, 13.676], [6.382, 10.398, 5.862], [2.355, 1.893, 8.124], [2.024, 6.78, 10.983], [3.946, 2.266, 10.262], [6.886, 0.92, 12.101], [8.192, 1.866, 6.068], [3.957, 1.551, 11.752], [2.261, 3.598, 6.14], [1.632, 7.114, 9.476], [8.988, 4.465, 5.913], [0.48, 4.375, 10.777], [6.952, 6.499, 11.015], [3.815, 2.382, 25.166], [3.918, 6.584, 16.611], [2.526, 4.135, 25.536], [5.52, 5.892, 21.026], [1.15, 4.134, 24.066], [0.028, 9.384, 23.77], [7.807, 5.877, 23.576], [7.802, 9.379, 23.575], [5.833, 8.754, 16.639], [3.812, 9.382, 25.167], [9.858, 1.108, 16.779], [5.281, 5.883, 23.768], [4.966, 7.632, 25.587], [6.392, 4.196, 21.981], [2.554, 9.382, 23.584], [3.981, 0.576, 19.632], [3.904, 7.144, 21.232], [0.258, 9.726, 17.138], [3.508, 6.135, 11.17], [7.772, 7.631, 25.528], [6.734, 0.662, 22.0], [9.81, 1.65, 19.382], [1.149, 7.635, 24.068], [0.196, 5.734, 20.68], [2.521, 0.632, 25.538], [3.531, 9.11, 21.726], [5.166, 2.17, 20.484], [3.818, 5.882, 25.164], [6.388, 7.516, 21.982], [6.401, 4.134, 24.061], [0.668, 0.811, 21.901], [10.212, 7.635, 25.591], [4.968, 4.133, 25.589], [2.524, 7.635, 25.54], [10.437, 8.869, 18.894], [1.542, 3.93, 21.931], [9.06, 9.382, 25.159], [2.557, 5.886, 23.583], [0.03, 2.384, 23.77], [5.276, 9.384, 23.771], [5.394, 5.76, 18.951], [9.062, 2.383, 25.16], [7.563, 4.885, 18.314], [2.27, 5.319, 14.879], [4.964, 0.634, 25.591], [3.524, 2.635, 21.67], [7.77, 0.635, 25.524], [10.21, 0.633, 25.588], [0.335, 2.542, 20.891], [7.351, 6.583, 17.13], [7.773, 4.136, 25.537], [1.635, 0.516, 17.842], [6.393, 0.634, 24.059], [7.804, 2.391, 23.576], [7.163, 9.286, 21.227], [0.033, 5.885, 23.775], [10.215, 4.132, 25.59], [7.22, 8.568, 19.219], [1.147, 0.634, 24.066], [9.062, 5.881, 25.162], [0.765, 3.696, 18.936], [3.906, 4.652, 21.272], [6.396, 7.634, 24.058], [2.43, 2.045, 20.123], [2.217, 5.903, 21.307], [1.893, 1.64, 15.13], [9.487, 5.878, 18.361], [2.556, 2.38, 23.584], [8.957, 5.792, 21.587], [5.278, 2.384, 23.771], [7.155, 2.506, 21.226], [5.178, 9.612, 20.558], [1.805, 8.33, 16.927], [8.749, 9.098, 16.791], [1.183, 6.933, 14.19], [1.196, 5.336, 16.762], [3.71, 0.644, 21.942], [1.481, 7.758, 21.981], [7.367, 0.856, 17.905], [8.711, 1.906, 17.92], [7.304, 8.327, 17.462], [3.819, 5.846, 13.781], [5.947, 4.187, 17.026], [4.46, 5.0, 17.492], [0.691, 5.412, 18.484], [2.384, 9.693, 20.276], [7.531, 3.104, 19.35], [3.41, 4.074, 18.514], [3.586, 8.56, 16.765], [2.37, 2.28, 17.14], [3.425, 4.036, 16.026], [1.334, 3.876, 13.982], [9.007, 7.444, 14.589], [7.554, 5.727, 20.217], [4.515, 8.15, 12.52], [3.958, 9.448, 18.216], [9.047, 7.819, 21.545], [2.069, 6.331, 19.226], [0.309, 9.48, 15.045], [9.156, 3.548, 21.466], [10.385, 8.165, 13.972], [0.092, 9.327, 20.882], [8.799, 10.322, 20.764]]}, "structure_after_r2SCAN": {"cell_angstrom": [10.5, 10.5, 31.0], "elements": "O O O O O O O O Si O Si O O O Si O Si O O Si O Si O O Si Si Si O O O Si O O O Si O Si O O O Si O O O O O O O O Si Si Si Si O Si O O O O Si O O Si O Si O Si O O O Si Si Hf O O Hf Hf O O O O Hf O O O O O Hf O Hf O O O O Hf O O Hf O Hf O Hf O O O O O O Hf O O O O Hf Hf Hf O Hf O O Hf O O O Hf O Hf O O O Hf Hf O O Hf O Hf O O O Hf O Hf O O O O O O O O Mo Mo O O Mo Mo O O O Mo Pa O O O O O O O O O O Mo Pa O", "tags": "0010101011011011001010000001111001010101011010001010001011110011101010112121222212122121111211212112121222112222121121221121221221221121111212111111111111111111111111111111111", "positions_angstrom": [[5.346, 7.885, 5.728], [6.791, 5.822, 6.128], [8.487, 9.467, 10.094], [0.037, 2.566, 6.944], [5.919, 5.971, 12.143], [3.437, 4.273, 8.362], [3.433, 9.437, 15.274], [1.665, 0.792, 5.975], [3.533, 8.943, 11.488], [6.833, 1.025, 10.484], [1.586, 2.216, 6.738], [7.42, 5.139, 10.25], [9.851, 9.042, 12.347], [2.336, 8.826, 7.474], [8.135, 0.509, 9.683], [1.676, 3.506, 10.127], [7.77, 0.373, 6.576], [4.191, 5.452, 6.104], [8.153, 1.795, 12.635], [1.474, 7.513, 7.95], [5.416, 1.478, 12.503], [8.383, 5.905, 6.398], [7.542, 0.557, 8.172], [5.347, 9.317, 7.924], [9.937, 8.491, 6.188], [5.214, 8.133, 9.039], [2.143, 9.734, 6.113], [9.938, 3.568, 11.694], [3.833, 1.566, 17.794], [3.983, 8.623, 9.954], [9.599, 2.004, 11.895], [5.153, 6.782, 8.123], [8.458, 3.424, 8.263], [2.914, 2.258, 12.776], [2.932, 2.97, 9.177], [3.45, 0.017, 11.639], [5.375, 6.476, 6.526], [8.166, 7.308, 11.696], [8.534, 5.994, 8.023], [2.061, 8.238, 11.717], [9.028, 3.075, 6.765], [7.274, 9.842, 12.405], [10.048, 4.944, 9.6], [8.937, 9.77, 6.277], [0.988, 5.699, 11.574], [9.098, 7.178, 5.651], [3.725, 9.862, 5.672], [1.899, 6.135, 7.171], [9.407, 1.336, 10.379], [8.52, 4.809, 9.133], [8.386, 8.915, 11.62], [2.922, 4.879, 6.932], [5.168, 9.394, 6.295], [10.449, 7.977, 7.642], [4.433, 6.5, 12.476], [0.84, 8.941, 5.409], [6.36, 7.686, 10.077], [8.366, 3.473, 17.066], [0.346, 1.537, 12.847], [1.555, 2.309, 13.674], [6.382, 10.398, 5.862], [2.355, 1.893, 8.124], [2.023, 6.779, 10.977], [3.929, 2.278, 10.285], [6.878, 0.92, 12.101], [8.192, 1.866, 6.068], [3.945, 1.55, 11.77], [2.261, 3.598, 6.14], [1.635, 7.117, 9.472], [8.988, 4.465, 5.913], [0.475, 4.379, 10.765], [6.944, 6.493, 11.018], [3.546, 2.284, 25.111], [3.697, 6.533, 16.527], [2.257, 4.037, 25.481], [5.271, 5.807, 20.969], [0.88, 4.036, 24.012], [-0.242, 9.287, 23.715], [7.538, 5.78, 23.521], [7.533, 9.281, 23.52], [5.657, 8.689, 16.526], [3.543, 9.284, 25.112], [9.657, 1.056, 16.787], [5.011, 5.785, 23.714], [4.697, 7.534, 25.532], [6.152, 4.11, 21.924], [2.284, 9.285, 23.529], [3.716, 0.48, 19.569], [3.657, 7.049, 21.204], [0.078, 9.682, 17.132], [3.505, 6.137, 11.164], [7.502, 7.533, 25.473], [6.503, 0.565, 21.936], [9.51, 1.575, 19.378], [0.88, 7.537, 24.013], [-0.056, 5.616, 20.621], [2.252, 0.535, 25.483], [3.297, 9.021, 21.682], [4.915, 2.092, 20.43], [3.548, 5.784, 25.109], [6.14, 7.426, 21.924], [6.132, 4.036, 24.006], [0.406, 0.708, 21.842], [9.943, 7.537, 25.536], [4.699, 4.035, 25.534], [2.254, 7.537, 25.485], [10.213, 8.82, 18.863], [1.291, 3.828, 21.874], [8.791, 9.284, 25.104], [2.288, 5.788, 23.528], [-0.239, 2.287, 23.715], [5.007, 9.287, 23.716], [5.129, 5.751, 18.91], [8.793, 2.286, 25.105], [7.347, 4.809, 18.244], [2.21, 5.342, 14.855], [4.694, 0.536, 25.536], [3.26, 2.548, 21.615], [7.501, 0.537, 25.469], [9.941, 0.536, 25.533], [0.075, 2.445, 20.838], [7.142, 6.516, 17.073], [7.504, 4.038, 25.482], [1.441, 0.482, 17.835], [6.124, 0.536, 24.004], [7.535, 2.294, 23.521], [6.901, 9.191, 21.147], [-0.236, 5.788, 23.72], [9.946, 4.034, 25.535], [6.988, 8.496, 19.13], [0.878, 0.536, 24.011], [8.793, 5.784, 25.107], [0.517, 3.606, 18.837], [3.668, 4.562, 21.235], [6.127, 7.536, 24.003], [2.18, 1.968, 20.057], [1.967, 5.808, 21.258], [1.746, 1.705, 15.169], [9.272, 5.797, 18.286], [2.286, 2.282, 23.529], [8.707, 5.674, 21.546], [5.008, 2.287, 23.716], [6.883, 2.415, 21.158], [4.93, 9.516, 20.498], [1.64, 8.299, 16.914], [8.58, 9.012, 16.712], [1.148, 6.963, 14.177], [1.019, 5.276, 16.711], [3.48, 0.561, 21.886], [1.219, 7.654, 21.936], [7.133, 0.762, 17.811], [8.456, 1.837, 17.879], [7.115, 8.265, 17.374], [3.781, 5.839, 13.771], [5.737, 4.116, 17.018], [4.247, 4.942, 17.448], [0.472, 5.345, 18.421], [2.153, 9.592, 20.24], [7.289, 3.027, 19.286], [3.178, 4.046, 18.496], [3.413, 8.503, 16.674], [2.113, 2.302, 17.209], [3.271, 3.991, 16.012], [1.309, 3.908, 13.912], [8.95, 7.455, 14.506], [7.332, 5.637, 20.156], [4.505, 8.146, 12.52], [3.796, 9.442, 18.097], [8.822, 7.707, 21.51], [1.822, 6.275, 19.2], [0.201, 9.502, 15.035], [8.902, 3.46, 21.424], [10.344, 8.186, 13.938], [-0.162, 9.194, 20.873], [8.575, 10.173, 20.704]]}, "run_times": ["melt and quench of 2 cells with the learned potential PET-MAD, 64 runs (175 atoms): 2,319 to 5,600 s each on 4 vCPUs (AMD EPYC, Intel Xeon).", "r²SCAN relaxation, 127 runs (175 atoms): 278 to 2,631 s each on 16 vCPUs (AMD EPYC, Intel Xeon).", "HSE06 single point, 4 runs (175 atoms): 526 to 1,227 s each on 16 vCPUs (AMD EPYC, Intel Xeon)."]}